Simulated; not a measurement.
{"formula": "GaP", "space_group": "F-43m", "property": "surface energy and band edges", "of": {"face": "(3 1 1)", "terminations": ["Ga, with P at 0.41 Å beneath it as cut", "P, with Ga at 0.41 Å beneath it as cut"]}, "method": {"name": "r²SCAN on a slab", "program": "dft"}, "notes": ["The cut breaks 12.2 Ga–P (2.36 Å) bonds per nm², for the two new faces together.", "The slab's two sides differ, so its energy and stress are their means, and any pair of numbers is in the order of the terminations.", "The slab is bare and stoichiometric. A learned potential (PET-OMat) chose its cut.", "The remaining notes are on the crystal's structure and ground state.", "The gap in r²SCAN is typically 20 to 30% too narrow, by our tests."], "caution": "Some of these results are doubtful; see the notes after them.", "structure": {"cell": {"a": 5.451}, "sites": [["Ga", "4a", 0, 0, 0], ["P", "4c", 0.25, 0.25, 0.25]], "relaxed_in": "r²SCAN", "starting_structure": "a measured one from the Crystallography Open Database", "slab": {"atoms": 52, "thickness_A": 21.4, "surface_cell": {"a": 6.68, "b": 7.71, "gamma": 73.2}}}, "values": {"mean_surface_energy_J_per_m2": null, "ionisation_energy_eV": null, "electron_affinity_eV": null}, "measured": ["The measured ionisation energy is 6.01 eV, on the (110) face (quoted by Chen and Pasquarello, Physical Review B, 2014).", "A measured value depends on the face, and on how clean and flat the surface was."], "ground_state": {"method": "r²SCAN", "program": "dft", "energy_above_hull_meV_per_atom": 0, "magnetic_order": "none"}, "notes_on_the_results": {"notes": ["As cut, the slab has an electric field inside, from a polar cut or from charge that passes between its sides, and it wasn't relaxed. Another termination of this face needn't have one. Such a field tilts a slab's levels, and makes its energy depend on its thickness. So its figures are unreliable, and none is given as a value."], "on_the_method": {"known_error": "None applies, since it gives no value."}}, "run_times": {"this_property": ["The learned potential PET-OMat, screening and relaxations of candidate slabs, 4 runs (at most 128 atoms): from 22 s (1 face) to 2.2 min (7 faces) on 16 vCPUs (AMD EPYC), summing to 4.0 min.", "r²SCAN relaxation in a fixed cell, 2 runs (cell with vacuum): 35 s (16 atoms, 15 k-points, 3 steps) and 47 s (24 atoms, 9 k-points, 4 steps) on 4 vCPUs (AMD EPYC).", "r²SCAN relaxation in a fixed cell, 2 runs (cell with vacuum): 18 s (32 atoms, 9 k-points, 2 steps) and 21 s (22 atoms, 15 k-points, 4 steps) on 16 vCPUs (AMD EPYC).", "r²SCAN single point, 11 runs: from 3 s (2 atoms, 312 k-points) to 45 s (32 atoms, 16 k-points, cell with vacuum) on 4 vCPUs (AMD EPYC), summing to 2.7 min.", "r²SCAN single point, 9 runs: from 14 s (4 atoms, 3,120 k-points) to 7.7 min (64 atoms, 60 k-points, cell with vacuum) on 16 vCPUs, summing to 21 min.", "r²SCAN single point with band energies, 2 runs (cell with vacuum): 31 s (32 atoms, 16 k-points, bands at 17 k-points) and 42 s (22 atoms, 24 k-points, bands at 33 k-points) on 16 vCPUs.", "r²SCAN single point with band energies (2 atoms, 6×6×6 k-mesh, bands at 1 k-point): 1 s on 4 vCPUs (AMD EPYC).", "HSE06 single point with band energies (2 atoms, 6×6×6 k-mesh, bands at 2 k-points): 9 s on 16 vCPUs (Intel Xeon).", "HSE06 single point, 2 runs (cell with vacuum): 60 s (24 atoms, 9 k-points) and 63 s (16 atoms, 12 k-points) on 16 vCPUs (AMD EPYC).", "Together these used 8.0 vCPU-hours.", "These runs were for 5 cuts of its faces together."]}}